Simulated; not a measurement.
{"formula": "VAu2", "space_group": "Immm", "property": "relaxed structure and ground state", "method": {"name": "BEEF-vdW", "program": "VASP 6.6.1", "in_general": "The crystal is relaxed with density functional theory in VASP, a plane-wave PAW code, using BEEF-vdW, a nonlocal van der Waals functional that was trained on molecules, solids and surfaces, with spin. DFT starts from a learned potential's guess (PET-MAD or PET-OMat) where that lies near the starting structure, and from the starting structure too where the guess goes far. A few collinear magnetic orders are tried wherever a moment survives, and the relaxation keeps the starting symmetry unless such an order lowers it. All this is at 0 K, for perfectly ordered crystals, without zero-point energy, spin–orbit coupling or a Hubbard U. VASP gives the energies, forces and stresses, and our own optimiser moves the atoms and the cell, with the stress corrected for the finite cutoff.", "caveats": ["It is sometimes given in Amm2, a subgroup of this structure's Cmcm."]}, "structure": {"cell": {"a": 3.266, "b": 3.667, "c": 8.762}, "sites": [["V", "2a", 0, 0, 0], ["Au", "4i", 0, 0, 0.3373]], "relaxed_in": "BEEF-vdW", "starting_structure": "a measured one from the Crystallography Open Database", "before_relaxation": {"space_group": "Cmcm", "cell": {"a": 8.482, "b": 4.81, "c": 4.684}, "sites": [["V", "4c", 0, 0.22, 0.25], ["Au", "8g", 0.17, 0.72, 0.25]]}}, "values": {"volume_Å3_per_atom": 17.49, "density_g_per_cm3": 14.08, "formation_energy_eV_per_atom": -0.004, "band_gap_eV": 0.0, "magnetic_order": "antiferromagnetic", "net_spin_moment_μB_per_formula_unit": 0.0, "largest_atomic_spin_moment_μB": 2.24}, "measured": ["Measured at an unlisted temperature, in space group Cmcm: a = 8.482 Å, b = 4.810 Å and c = 4.684 Å (Zeitschrift für Metallkunde 53, 433, 1962; COD 1510476). The relaxed volume is 9.8% larger. The relaxed crystal is more symmetric than the measured one: its cell's shape differs by strains of up to 6.0%, and its atoms are displaced by up to 0.16 Å. The measured crystal has twice as many atoms in its primitive cell."], "notes_on_the_results": {"notes": ["Relaxed VAu₂: space group Immm, 3 atoms in the primitive cell, 17.49 Å³ per atom, 14.08 g/cm³", "The crystal began in space group Cmcm with 6 atoms in the primitive cell, and ended within 0.03 Å of this higher symmetry.", "Neighbours: V has 10 Au (8 at 2.84 and 2 at 2.96 Å) and 2 V at 3.27 Å. Au has 5 V (4 at 2.84 and 1 at 2.96 Å) and 7 Au (1 at 2.85, 4 at 2.89 and 2 at 3.27 Å).", "DFT ends in this structure both from the starting structure and from a learned potential's guess.", "Formation energy: −0.004 eV per atom, from bcc V (space group Im-3m) and fcc Au (space group Fm-3m).", "Magnetism: antiferromagnetic, with no net moment. Spins are opposed in all of the V–V pairs at 3.27 Å and in none at 3.67 Å. The spins form alternating (1 0 −1) layers, 3.1 Å apart. The moments within atomic spheres, whose radii are about 0.4 of each atom's shortest bond and so grow with it, are V ±2.24 μB.", "This is the lowest state found from 11 collinear starts. On the structure relaxed from parallel spins, rougher runs with fewer k-points give the states these energies in meV per V, by the share of V–V pairs that are opposed: this order (half at 3.44 Å, all at 4.86 Å and half at 5.05 Å), −126; none at 3.44 Å, none at 4.86 Å and all at 5.05 Å, −96; half at 3.44 Å, half at 4.86 Å and 3/4 at 5.05 Å, −90; half at 3.44 Å, half at 4.86 Å and 1/4 at 5.05 Å, −88; all at 3.44 Å, none at 4.86 Å and half at 5.05 Å, −67; parallel, 0. With each relaxed and with the full k-points, this state lies 132 meV per V below parallel spins. The list leaves out further states, from −87 up.", "Band gap (BEEF-vdW): none, so it is a metal. The density of states at the Fermi level, averaged over about 0.1 eV, is 0.67 per eV per atom."]}, "run_times": {"this_calculation": ["VASP, BEEF-vdW single point, 15 runs: from 43 s (6 atoms, 72 k-points, spin-polarised, light settings) to 11 min (12 atoms, 128 k-points, spin-polarised, light settings) on 16 vCPUs, summing to 79 min.", "VASP, BEEF-vdW single point, 2 runs (24 atoms, 64 k-points, spin-polarised, light settings): 11 to 15 min each on 32 vCPUs (AMD EPYC).", "The learned potential PET-OMat, finite-difference Hessian to precondition DFT's relaxation, 7 runs: from 7 s (6 atoms) to 12 s (12 atoms) on 4 vCPUs, summing to 59 s.", "VASP, BEEF-vdW relaxation, 7 runs (spin-polarised): from 5.5 min (6 atoms, 200 k-points, 3 steps) to 42 min (12 atoms, 90 k-points, 8 steps) on 16 vCPUs, summing to 2.5 h.", "VASP, BEEF-vdW single point with band energies (6 atoms, 480 k-points, bands at 588 k-points, spin-polarised): 11 min on 16 vCPUs (Intel Xeon).", "Together these used 77 vCPU-hours."]}}